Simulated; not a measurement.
{"title": "In(CH₃)₃(g) → In(CH₃)₂* + CH₃*, at the two atoms of one dimer (bare As and bare As) on GaAs(001)-c(4×4)β", "sort": "dissociative adsorption", "process": "epitaxy on GaAs from the vapour, or its doping, pretreatment or contamination", "equation": "In(CH₃)₃(g) → In(CH₃)₂* + CH₃*", "surface": "GaAs(001)-c(4×4)β: blocks of three As dimers on a whole layer of As. It is clean. The site is the two atoms of one dimer (As and As), which are bare. That dimer is the middle one of its block. In the equation, * marks a group on the surface.", "molecules": ["trimethylindium"], "series": [{"series": "dissociative adsorption, as the reaction changes (crystal: GaAs; face: (001)-c(4×4)β; cover of the other sites: none; at the two atoms of one dimer (bare As and bare As))", "what_changes": "the reaction", "here": "In(CH₃)₃(g) → In(CH₃)₂* + CH₃*"}, {"series": "dissociative adsorption, as the crystal changes (reaction: In(CH₃)₃(g) → In(CH₃)₂* + CH₃*; face: (001)-c(4×4)β; cover of the other sites: none; at the two atoms of one dimer (bare As and bare As))", "what_changes": "the crystal", "here": "GaAs"}, {"series": "dissociative adsorption, as the face changes (reaction: In(CH₃)₃(g) → In(CH₃)₂* + CH₃*; crystal: GaAs; cover of the other sites: none)", "what_changes": "the face", "here": "(001)-c(4×4)β, at the two atoms of one dimer (bare As and bare As)"}], "method": {"slab": "The slab has 8 atomic layers, and was built at the bulk's r²SCAN+rVV10 lattice constants. Its lowest two layers are held, as is the underside's ending of H on three dangling bonds in four. The top's reconstruction and cover were chosen, and weren't tested against others. For this record DFT relaxed all but the 28 held atoms of the slab's 74 (Ga₂₄As₃₈H₁₂), in a periodic cell of 11.30 by 11.30 Å at 90° (1.28 nm²) that is 27.5 Å high.", "dft": "Plane-wave PAW DFT in our DFT code, with a cutoff of 510 eV (around which the plane waves fade out), a 2×2 mesh of k-points shifted from Γ by 0.5 and 0.5 of a step, Gaussian smearing of 0.02 eV and a dipole correction. Each gas is one molecule in a box, at the same cutoff. Structures were converged on r²SCAN+rVV10's own forces, to 0.03 eV/Å unless a doubt says otherwise, by our optimiser, in which a learned potential only chooses the next point. Each energy is then a single point with a search for lower electronic states, magnetic ones included. The values in HSE06-D3(BJ), rev-vdW-DF2 and RPBE are such single points on r²SCAN+rVV10's structures, and not those methods' own minima or saddles. RPBE has no dispersion term, so can put a state that dispersion binds, as it does a large adsorbed molecule, far too high.", "search": "Paths were searched with the potential PET-MAD (PET-MAD-S 1.6, learned from r²SCAN without spin), with D3(BJ) added. From 2 choices of reacting atoms it relaxed 298 poses with the bonds half made, tried to climb from 19 of them to saddles, and drove the bonds from 78 other starts, and found 33 paths, repeats included. One of the lowest paths was then tried in DFT. Each saddle has a negative curvature in DFT, and was followed down on both sides. A lower path, or another reaction altogether, may exist. Any barrier between the gas and the path's start wasn't searched for in DFT. For the product, DFT also began from a like step's form, with this step's elements put in and relaxed on a learned potential.", "zero_point_terms": "They are harmonic, from the vibrations of 19 atoms at and around the reacting bonds, with all the others held. Each is for r²SCAN+rVV10's own states, and needn't suit a method whose value is between others.", "warnings": "The optimiser's points go through the program's interface for dynamics, which can warn of a trajectory's energy whenever the search jumps to an unrelated structure. A real change of electronic state at a given structure shows against its single point, and is then listed as a doubt."}, "known_errors": ["This sort of step missed our check against measurements. Against 3 measured activation energies of hydrides' and HCl's sticking on Si(001) and Ge(001), with zero-point terms added and the lowest of our mechanisms for each, r²SCAN+rVV10 was off by 0.33 eV on average (98% of their mean size), and too low in each. On the same structures the error was 0.26 eV (77%) in HSE06-D3(BJ), 0.21 eV (62%) in rev-vdW-DF2, 0.19 eV (57%) in RPBE. An apparent activation energy of sticking is only a rough measure of the saddle's energy from the gas.", "In 94 random steps of this kind, a second search with two to four times the tries found a path more than 0.1 eV lower, or one with no barrier, in 6, where barriers averaged 1.0 eV. Six slower ones hadn't ended, and neither search can find a mechanism that wasn't among its routes.", "On our structures, mostly of non-metals, VASP's single points repeated 133 of r²SCAN+rVV10's barriers to 0.008 eV on average (1% of their mean size), and 159 reaction energies to 0.012 eV (1%). A finer k-mesh moved such values by under 0.01 eV on average (under 1%), and by 0.17 eV at most.", "Energies are electronic ones, extrapolated to no smearing, with no zero-point, thermal or entropy terms and no spin–orbit coupling. They hold for this slab and coverage, and the slab's size wasn't varied for this case."], "reacting_bonds": {"site_and_mechanism": "In(CH₃)₂ goes to a surface As atom and CH₃ to the other", "bonds_to_form": ["In75–As4", "C76–As6"], "bonds_to_break": ["In75–C76"], "bonds_free_to_break_or_stay": ["As4–As6"]}, "outcome": "One saddle was found on the path.", "values": [{"quantity": "barrier", "definition": "The energy of the saddle less that of the path's start.", "eV": null}, {"quantity": "saddle's energy from the gas", "definition": "The energy of the saddle less that of the reactants apart. It's negative where the saddle lies below the gas's level.", "eV": null}, {"quantity": "reverse barrier", "definition": "The energy of the saddle less that of the path's end.", "eV": {"r²SCAN+rVV10": 1.92, "HSE06-D3(BJ)": 2.07, "rev-vdW-DF2": 1.73, "RPBE": 1.71}, "agreement": "The slab's 3 methods with dispersion span 0.34 eV, or 18% of r²SCAN+rVV10's value.", "zero_point_term_to_add_eV": {"r²SCAN+rVV10": -0.05}}, {"quantity": "largest rise", "definition": "Each method's own largest rise from one state to a later one, between the reactants and the products, among the states that it calculated. In r²SCAN+rVV10 it's from the path's start to the saddle.", "eV": null}, {"quantity": "adsorption energy", "definition": "The energy of the path's start less that of the reactants apart. It's negative where the gas binds, before it reacts. Only places near the reacting sites were searched.", "eV": {"r²SCAN+rVV10": -0.61, "HSE06-D3(BJ)": -0.78, "rev-vdW-DF2": -0.52, "RPBE": 0.2}, "agreement": "The slab's 3 methods with dispersion agree on the sign, and span 0.26 eV, or 43% of r²SCAN+rVV10's value. RPBE, without dispersion, has the opposite sign to r²SCAN+rVV10.", "zero_point_term_to_add_eV": {"r²SCAN+rVV10": 0.03}}, {"quantity": "reaction energy", "definition": "The energy of the path's end less that of the reactants apart. It's negative where the step releases energy. The product is the minimum in which this path ends, and may not be the lowest.", "eV": {"r²SCAN+rVV10": -1.45, "HSE06-D3(BJ)": -1.7, "rev-vdW-DF2": -1.13, "RPBE": -0.13}, "agreement": "The slab's 3 methods with dispersion agree on the sign, and span 0.57 eV, or 39% of r²SCAN+rVV10's value. RPBE, without dispersion, has the same sign as r²SCAN+rVV10.", "zero_point_term_to_add_eV": {"r²SCAN+rVV10": 0.1}}, {"quantity": "reaction energy to the lowest product found", "definition": "The same equation's energy, to the lowest product found, which DFT relaxed from a form that this or a like step had reached. This case's series take this value. Its route or site, before it relaxed: In(CH₃)₂ goes to a surface As atom and CH₃ to the other. In it As4 is bonded to As10, As11 and In75; As6 is bonded to C76, As14 and As12; In75 is bonded to C84, C80, As4 and As7; C76 is bonded to H79, H78, H77 and As6.", "eV": {"r²SCAN+rVV10": -1.61, "HSE06-D3(BJ)": -1.88, "rev-vdW-DF2": -1.28, "RPBE": -0.19}, "agreement": "The slab's 3 methods with dispersion agree on the sign, and span 0.60 eV, or 37% of r²SCAN+rVV10's value. RPBE, without dispersion, has the same sign as r²SCAN+rVV10."}], "rate_constants": {"about": "log₁₀ of rates in s⁻¹ over one saddle at one site, by harmonic transition-state theory. Each takes its method's energies, and r²SCAN+rVV10's quantum vibrations of the atoms that the zero-point terms cover, with those under 50 cm⁻¹ raised to that. The spread is that of the methods with dispersion. It isn't the whole error, since tunnelling, other paths, anharmonic motion and the other atoms' entropy are left out. None is given where a barrier is too low for the theory, or from a molecule that the method binds by under 3kT. They haven't been checked against measurements, and aren't rates of growth or etching.", "tables": [{"of": "Backwards from the path's end over the saddle.", "rates": [{"celsius": 400, "log10_per_second": {"r²SCAN+rVV10": -1.0, "HSE06-D3(BJ)": -2.1, "rev-vdW-DF2": 0.4, "RPBE": 0.6}, "spread_in_decades": 2.5}, {"celsius": 550, "log10_per_second": {"r²SCAN+rVV10": 1.6, "HSE06-D3(BJ)": 0.7, "rev-vdW-DF2": 2.7, "RPBE": 2.9}, "spread_in_decades": 2.0}, {"celsius": 700, "log10_per_second": {"r²SCAN+rVV10": 3.4, "HSE06-D3(BJ)": 2.6, "rev-vdW-DF2": 4.3, "RPBE": 4.5}, "spread_in_decades": 1.7}]}]}, "states": {"about": "All of these are r²SCAN+rVV10's, unless a key names another method. An atom's number is its place in the cell, and a bonded neighbour is any atom within about 1.3 times the sum of the covalent radii, which at a saddle can be a mere contact. Energies count from the surface before the step, with any arriving gas far away. An imaginary wavenumber is from DFT's curvature along a direction that the optimiser's model gave, so its size is a lower limit. Bader's charges are left out where their basins were doubtful, and on a slab with covalent bonds between like atoms, where their signs can mislead. Löwdin's are on another scale, and are too positive by the electrons that their orbitals miss, as their mean shows. A slab's gap and edges are those of the whole thin slab at its k-points, surface states and underside included, so they aren't the material's own. Those points omit Γ, so they can overstate even the slab's gap, and serve only to compare states. Where a molecule has no bound empty level, its LUMO is a state of its box. The dipole is the whole cell's, and is positive where its positive end is on top.", "in_order": [{"state": "the surface before the step", "is": "a minimum", "lengths_Å": {"As4–As6": 2.57}, "bonded_neighbours_Å": {"As4": "As10 2.50, As11 2.50, As6 2.57", "As6": "As12 2.50, As14 2.50, As4 2.57"}, "loewdin_charges_e": {"As4": 0.08, "As6": 0.08, "mean of all atoms": 0.03}, "gap_eV": {"r²SCAN+rVV10": 1.23, "HSE06-D3(BJ)": 1.66}, "band_edges_from_the_vacuum_eV": {"r²SCAN+rVV10": {"highest_filled": -5.29, "lowest_empty": -4.06}, "HSE06-D3(BJ)": {"highest_filled": -5.51, "lowest_empty": -3.84}}, "dipole_e_Å": -0.42}, {"state": "the arriving gas", "is": "a molecule of InC₃H₉", "lengths_Å": {"In75–C76": 2.17}, "bonded_neighbours_Å": {"In75": "C84 2.17, C80 2.17, C76 2.17", "C76": "H78 1.09, H79 1.09, H77 1.09, In75 2.17"}, "loewdin_charges_e": {"In75": 1.01, "C76": -0.81, "mean of all atoms": 0.03}, "homo_lumo_gap_eV": {"r²SCAN+rVV10": 4.76, "HSE06-D3(BJ)": 5.4}}, {"state": "the path's start", "is": "a minimum", "energy_eV": -0.61, "lengths_Å": {"In75–As4": 4.4, "C76–As6": 3.72, "In75–C76": 2.18, "As4–As6": 2.56}, "bonded_neighbours_Å": {"As4": "As11 2.50, As10 2.50, As6 2.56", "As6": "As12 2.49, As14 2.49, As4 2.56, In75 2.95", "In75": "C84 2.18, C76 2.18, C80 2.19, As6 2.95", "C76": "H79 1.09, H78 1.09, H77 1.09, In75 2.18"}, "loewdin_charges_e": {"As4": 0.09, "As6": 0.13, "In75": 0.81, "C76": -0.79, "mean of all atoms": 0.03}, "gap_eV": {"r²SCAN+rVV10": 1.2, "HSE06-D3(BJ)": 1.64}, "dipole_e_Å": -0.53, "other_bonds_since_the_reactants": "As6–In75 formed"}, {"state": "the saddle", "is": "a saddle", "energy_eV": 0.48, "lengths_Å": {"In75–As4": 4.35, "C76–As6": 2.36, "In75–C76": 2.54, "As4–As6": 2.83}, "angles_deg": {"C76–In75–As4": 93, "As6–As4–In75": 36, "In75–C76–As6": 65, "As4–As6–C76": 165}, "imaginary_wavenumber_per_cm": 233, "bonded_neighbours_Å": {"As4": "As10 2.46, As11 2.46, As6 2.83", "As6": "C76 2.36, As14 2.50, As12 2.51, As4 2.83, In75 2.64", "In75": "C84 2.14, C80 2.14, C76 2.54, As6 2.64", "C76": "H79 1.09, H78 1.09, H77 1.10, As6 2.36, In75 2.54"}, "loewdin_charges_e": {"As4": -0.14, "As6": 0.23, "In75": 0.86, "C76": -0.72, "mean of all atoms": 0.03}, "gap_eV": {"r²SCAN+rVV10": 0.92, "HSE06-D3(BJ)": 1.28}, "dipole_e_Å": 0.16, "other_bonds_since_the_reactants": "As6–In75 formed"}, {"state": "the path's end", "is": "a minimum", "energy_eV": -1.45, "lengths_Å": {"In75–As4": 2.68, "C76–As6": 1.96, "In75–C76": 3.96, "As4–As6": 4.18}, "bonded_neighbours_Å": {"As4": "As11 2.48, As10 2.48, In75 2.68", "As6": "C76 1.96, As12 2.48, As14 2.48, In75 2.82", "In75": "C84 2.18, C80 2.18, As4 2.68, As6 2.82", "C76": "H79 1.09, H77 1.09, H78 1.09, As6 1.96"}, "loewdin_charges_e": {"As4": -0.08, "As6": 0.35, "In75": 0.59, "C76": -0.61, "mean of all atoms": 0.03}, "gap_eV": {"r²SCAN+rVV10": 1.29, "HSE06-D3(BJ)": 1.75}, "dipole_e_Å": -0.16, "other_bonds_since_the_reactants": "As6–In75 formed"}]}, "structures": {"about": "Positions in Å of the reacting groups and the atoms that hold them, with the vacuum along +z. The slab is periodic in its plane, so two bonded atoms may be printed a cell apart. The minima and saddles are r²SCAN+rVV10's.", "the path's start": "As4 6.17 6.19 16.72; As6 7.99 7.99 16.67; As10 7.18 4.40 15.29; As11 4.39 7.18 15.28; As12 9.82 7.04 15.27; As14 7.04 9.83 15.28; In75 8.92 8.28 19.45; C76 10.85 9.04 18.80; H77 11.45 9.35 19.67; H78 11.41 8.27 18.27; H79 10.74 9.91 18.15; C80 8.70 6.15 19.92; H81 8.27 6.04 20.91; H82 8.03 5.65 19.22; H83 9.66 5.64 19.89; C84 7.34 9.64 20.08; H85 6.35 9.23 19.85; H86 7.40 9.80 21.16; H87 7.43 10.61 19.59", "the saddle": "As4 6.15 6.15 16.66; As6 8.14 8.15 16.75; As10 7.12 4.36 15.28; As11 4.37 7.12 15.27; As12 9.87 7.02 15.32; As14 7.03 9.87 15.31; In75 8.53 8.64 19.31; C76 9.84 9.65 17.38; H77 9.68 10.56 17.99; H78 10.76 9.14 17.67; H79 9.98 10.02 16.37; C80 9.92 7.19 20.06; H81 10.05 7.32 21.14; H82 9.56 6.19 19.86; H83 10.88 7.32 19.56; C84 7.24 10.20 20.00; H85 6.20 9.87 19.94; H86 7.48 10.44 21.03; H87 7.36 11.08 19.37", "the path's end": "As4 5.39 5.39 16.75; As6 8.35 8.35 16.73; As10 7.12 4.34 15.32; As11 4.34 7.12 15.32; As12 9.91 7.09 15.28; As14 7.09 9.91 15.28; In75 6.81 6.81 18.52; C76 9.55 9.54 17.71; H77 8.93 10.17 18.35; H78 10.21 8.92 18.32; H79 10.14 10.16 17.03; C80 8.29 5.68 19.65; H81 8.23 6.01 20.68; H82 8.09 4.61 19.60; H83 9.31 5.85 19.29; C84 5.69 8.30 19.64; H85 4.62 8.06 19.64; H86 6.06 8.28 20.67; H87 5.81 9.31 19.24"}, "run_times": ["relaxations with the learned potential PET-MAD and D3(BJ) (74 atoms): 26 s on 8 vCPUs (AMD EPYC).", "search for the step's paths with the learned potential PET-MAD and D3(BJ), 2 runs (87 atoms): 3,983 to 8,990 s each on 16 vCPUs (AMD EPYC, Intel Xeon).", "r²SCAN+rVV10 relaxation in our DFT code, with the learned potential PET-MAD choosing the steps, 10 runs (74 to 87 atoms): 61 to 199 s each on 16 vCPUs (AMD EPYC, AMD EPYC 9755, Intel Xeon).", "r²SCAN+rVV10 single point in our DFT code, with a search for lower electronic states, 13 runs (74 to 87 atoms): 113 to 431 s each on 16 vCPUs (AMD EPYC, AMD EPYC 9755, Intel Xeon).", "r²SCAN+rVV10 relaxation of a molecule in our DFT code, with the learned potential PET-MAD choosing the steps (13 atoms): 17 s on 8 vCPUs (AMD EPYC).", "r²SCAN+rVV10 single point of a molecule in our DFT code, with a search for lower electronic states (13 atoms): 26 s on 8 vCPUs (AMD EPYC).", "r²SCAN+rVV10 search for saddles and their ends in our DFT code, with the learned potential PET-MAD choosing the steps, 2 runs (87 atoms): 1,451 to 11,100 s each on 16 vCPUs (AMD EPYC, Intel Xeon).", "search for the lowest product with the learned potential PET-MAD and D3(BJ) (87 atoms): 431 s on 16 vCPUs (AMD EPYC).", "rev-vdW-DF2 single point in our DFT code, with a search for lower electronic states, 4 runs (74 to 87 atoms): 209 to 576 s each on 16 vCPUs (AMD EPYC 9755, Intel Xeon).", "RPBE single point in our DFT code, with a search for lower electronic states, 4 runs (74 to 87 atoms): 81 to 357 s each on 16 vCPUs (AMD EPYC, AMD EPYC 9755, Intel Xeon).", "HSE06-D3(BJ) single point in our DFT code, with a search for lower electronic states, 3 runs (87 atoms): 25 to 30 s each on one H100.", "ωB97M-V single point in our DFT code, with a search for lower electronic states (87 atoms): 62 s on one H100.", "rev-vdW-DF2 single point of a molecule in our DFT code, with a search for lower electronic states (13 atoms): 21 s on 8 vCPUs (AMD EPYC).", "RPBE single point of a molecule in our DFT code, with a search for lower electronic states (13 atoms): 12 s on 8 vCPUs (AMD EPYC).", "HSE06-D3(BJ) single point of a molecule in our DFT code, with a search for lower electronic states (13 atoms): 28 s on 8 vCPUs (AMD EPYC).", "HSE06-D3(BJ) single point in our DFT code, with a search for lower electronic states (74 atoms): 681 s on 16 vCPUs (AMD EPYC).", "r²SCAN+rVV10 force constants by finite differences in our DFT code, 6 runs (74 to 87 atoms): 542 to 6,050 s each on 16 vCPUs (AMD EPYC, AMD EPYC 9755, Intel Xeon).", "r²SCAN+rVV10 force constants by finite differences in our DFT code (13 atoms): 400 s on 8 vCPUs (AMD EPYC).", "rev-vdW-DF2 single points on 3 structures in our DFT code, with a search for lower electronic states (87 atoms): 806 s on 16 vCPUs (Intel Xeon).", "RPBE single points on 3 structures in our DFT code, with a search for lower electronic states (87 atoms): 444 s on 16 vCPUs (Intel Xeon).", "HSE06-D3(BJ) single points on 3 structures in our DFT code, with a search for lower electronic states (87 atoms): 76 s on one H100."]}